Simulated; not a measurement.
{"formula": "Sc3Cu2In3", "space_group": "P-62m", "property": "plasma frequency and Fermi velocity", "method": {"name": "r²SCAN", "program": "The DFT code and BoltzTraP2 26.3.1", "known_error": "In our tests on 28 metals, its plasma frequencies missed the measured ones by 13% in the median and were mostly too high, most of all in the magnets Fe and FeSn, at 1.7 and 2.6 times the measured."}, "notes": ["BoltzTraP2 interpolated the bands from 294 irreducible k-points. The sums over the Fermi surface are at 300 K, without spin–orbit coupling. The plasma frequency is Drude's, unscreened. All electrons are taken to have one mean free path λ, which isn't calculated. Correlations that make electrons heavier are left out."], "structure": {"cell": {"a": 7.238, "c": 3.475}, "sites": [["Sc", "3f", 0.4138, 0, 0], ["Cu", "2d", "1/3", "2/3", 0.5], ["In", "3g", 0.7567, 0, 0.5]], "relaxed_in": "r²SCAN", "starting_structure": "a calculated one from the Alexandria database"}, "values": {"plasma_frequency_eV": 4.15, "rms_fermi_velocity_1e5_m_per_s": 5.08, "resistivity_times_mean_free_path_1e-16_ohm_m2": 14.9, "lowest_plasma_frequency_eV": 3.19, "highest_plasma_frequency_eV": 5.6, "resistivity_times_mean_free_path_along_best_axis_1e-16_ohm_m2": 8.28, "resistivity_times_mean_free_path_along_worst_axis_1e-16_ohm_m2": 24.9}, "ground_state": {"method": "r²SCAN", "program": "dft", "energy_above_hull_meV_per_atom": 22, "magnetic_order": "none"}, "notes_on_the_results": {"notes": ["The plasma frequency is 3.19 eV in the ab plane and 5.60 along c, with a root mean square of 4.15.", "The resistivity times λ is 24.9 × 10⁻¹⁶ Ω m² in the ab plane and 8.28 along c, with a harmonic mean of 14.9."]}, "run_times": {"this_property": ["r²SCAN single point with band energies, 2 runs (8 atoms, 396 k-points): 19 s (bands at 56 k-points) and 22 s (bands at 120 k-points) on 4 vCPUs (AMD EPYC).", "r²SCAN single point with band energies, 3 runs (8 atoms, 396 k-points): from 21 s (bands at 320 k-points) to 26 s (bands at 294 k-points) on 16 vCPUs, summing to 68 s.", "BoltzTraP2, band interpolation and Boltzmann transport, 3 runs (8 atoms): from 8 s (5 bands, 56 irreducible k-points) to 9 s (5 bands, 294 irreducible k-points) on 4 vCPUs (AMD EPYC), summing to 25 s.", "Together these used 23 vCPU-minutes."]}}